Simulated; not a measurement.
{"material": "amorphous SiO₂/largely crystalline HfO₂ with an oxide layer of 75% Pm and 25% Ce", "family": "dipole layers between amorphous silica and largely crystalline hafnia", "design": {"dopant": "Ce", "codopant": "Pm", "share": 75}, "added_cations_1e14_per_cm2": {"Ce": 1.81, "Pm": 5.44}, "method": "Learned potentials made this structure. NEP89 quenched the two films, and PET-MAD relaxed them, and then, with every mass set to 25 u, melted the middle of the stack at 5000 K, held it at 3200 K for 4.5 ps, cooled it to 1400 K in 9 ps and then to 100 K, and relaxed it. r²SCAN in our DFT code at 500 eV (PAW, Γ point, dipole correction) then relaxed it for up to 12 steps, towards 0.12 eV/Å. Atoms tagged 0 stayed where the potentials put them, and those tagged 2 moved as one body. The undoped stacks' and crystalline oxides' values were calculated beforehand in our DFT code, with the same PAW files. A threshold shift is the vacuum step of a blank, which is the same stack with a layer of HfO₂, less this stack's. The learned potential is poor for open 4f shells, so it melted La in place of Pm, and only the DFT relaxation tells the two apart. There Pm is trivalent, with its 4f electrons held in the core, so their levels are left out of the gap.", "check_against_measurements": "This method missed its check: for six elements, differences between mean shifts were 0.32 V off, where 0.25 was allowed and predicting no change gives 0.44. That supports a large change's direction, and not its size. The other quantities are unchecked. No measured shift was compared for Ce. No measured shift was compared for Pm.", "limits": "There is no silicon channel, gate metal or fixed charge, and the layer was put at the interface by hand. The potentials have no explicit long-range electrostatics. PET-MAD's energies favour large dipoles more than r²SCAN's do, so it probably exaggerates differences between layers. The slab's free faces can set its gap. The melt's height is fixed by an assumed volume for each oxide, which the added thickness mostly repeats.", "note": "This is one small glass. Its step scatters from glass to glass by 0.6 to 1.2 V, depending on the layer, so only the mean of many is a prediction. A state's shares are as our DFT code divides it among the atoms, and another division would give other shares.", "caution": "Some of these results are doubtful; see the notes after them.", "zero_of_the_shifts": "The blank only adds HfO₂ to HfO₂, which should shift nothing, yet its vacuum step lies 0.26 ± 0.05 V from that of the stack with no layer, for an unknown cause. So the zero of these shifts is unsure by about that much, and those from the blank were mostly more negative than the measured ones.", "threshold_shift_of_all_cells_V": {"mean": -0.546, "standard_error": 0.064, "cells": 127, "mean_from_the_stack_with_no_layer": -0.279}, "r2SCAN": {"vacuum_step_hafnia_less_silica_eV": -1.84, "slab_gap_eV": 1.473, "highest_filled_state_shares": {"O": 0.96, "Si": 0.03, "Hf": 0.0, "Pm": 0.02, "Ce": 0.0}, "lowest_empty_state_shares": {"O": 0.04, "Si": 0.0, "Hf": 0.0, "Pm": 0.0, "Ce": 0.95}, "threshold_shift_V": 1.072, "largest_force_left_eV_per_angstrom": 0.102, "dopants": {"Ce": {"effective_coordination_number": 4.86, "oxygen_bond_angstrom": 2.224, "share_of_its_oxygens_on_Si": 0.3, "share_of_its_oxygens_on_Hf": 0.8}, "Pm": {"effective_coordination_number": 5.22, "oxygen_bond_angstrom": 2.327, "share_of_its_oxygens_on_Si": 0.66, "share_of_its_oxygens_on_Hf": 0.47}}, "Si_O_Si_bridges": 37, "oxygens_on_one_Si": 22, "O_O_bonds": 0}, "structure_from_the_learned_potentials": {"cell_angstrom": [10.5, 10.5, 30.0], "elements": "O Si Si O O Si Si O O Si O O O O O O Si Si O O O O O Si O O O O O Si O O Si Si Si O O O O O Si O Si O O Si O Si O O O O O O Si Si Si O Si O Si O O O O O Si Si Si O O O O O Hf O O O O O Hf O Hf O Hf O O O O Hf O O O O O Hf O Hf Hf O Hf O O Hf Hf O O O O Hf O O Hf O O Hf Hf O Hf Hf O Hf Hf O O O Hf O O O O Hf O Hf O O Hf Hf O O O O O O Pm Pm Pm O Pm O O Pm Ce O Pm Ce O O O O O O O O O", "tags": "100010010110110111110011000011111010011100101100100110011100101100100111222212212121221211222221122221211212112212211212111111212112211222111111111111111111111111111", "positions_angstrom": [[3.099, 1.804, 10.472], [0.858, 0.258, 6.819], [0.683, 7.931, 6.471], [0.767, 7.976, 8.102], [7.568, 2.62, 15.894], [5.648, 7.048, 6.726], [1.409, 3.101, 6.884], [10.089, 3.18, 13.269], [6.904, 7.275, 5.674], [9.262, 9.398, 13.396], [8.288, 9.628, 12.065], [8.52, 2.298, 8.347], [0.873, 3.244, 10.966], [4.123, 10.072, 14.837], [2.857, 6.079, 8.191], [10.051, 8.212, 16.525], [4.183, 8.547, 15.498], [3.851, 3.771, 13.999], [9.1, 7.577, 11.013], [0.228, 9.817, 12.789], [10.346, 3.455, 6.626], [1.143, 9.414, 5.937], [9.638, 7.813, 13.878], [8.55, 9.053, 10.553], [4.306, 6.373, 6.07], [8.108, 4.556, 7.125], [7.948, 8.412, 7.758], [8.141, 2.042, 5.874], [2.307, 4.283, 13.903], [7.695, 2.556, 9.706], [7.026, 9.199, 9.821], [2.338, 8.074, 12.851], [1.72, 9.433, 12.246], [8.178, 8.204, 6.138], [3.288, 0.822, 14.147], [1.36, 10.481, 8.342], [1.685, 6.778, 5.944], [3.22, 4.239, 10.045], [4.129, 2.132, 13.497], [4.723, 4.617, 12.912], [8.206, 0.493, 6.427], [6.148, 6.028, 7.874], [7.729, 3.359, 17.306], [6.993, 0.261, 7.522], [4.294, 6.605, 10.321], [9.608, 7.133, 15.408], [1.627, 2.932, 8.471], [8.802, 3.104, 6.95], [9.82, 9.574, 9.684], [5.395, 8.51, 7.455], [6.852, 3.969, 9.376], [8.748, 2.786, 10.925], [1.728, 9.207, 10.596], [9.749, 0.4, 6.942], [2.838, 5.842, 6.597], [2.137, 2.966, 9.985], [8.518, 6.089, 10.932], [9.656, 5.124, 11.632], [6.639, 9.308, 8.191], [1.596, 1.596, 6.251], [9.959, 3.489, 11.703], [2.412, 4.269, 6.312], [2.587, 0.199, 12.83], [6.568, 1.582, 10.226], [9.667, 7.594, 5.948], [8.064, 9.692, 5.432], [2.97, 5.88, 9.796], [0.899, 9.18, 9.192], [7.376, 5.182, 8.442], [8.506, 5.879, 9.32], [8.524, 10.128, 14.61], [1.668, 6.201, 10.65], [4.68, 6.585, 22.756], [4.35, 8.334, 24.567], [3.202, 10.085, 24.141], [7.159, 4.835, 24.521], [2.474, 1.601, 15.337], [9.603, 8.338, 24.564], [7.202, 10.088, 22.561], [8.725, 4.35, 20.094], [0.538, 1.335, 23.035], [9.268, 6.654, 18.645], [5.795, 4.834, 23.042], [1.334, 6.363, 18.507], [3.205, 3.084, 24.139], [1.907, 4.84, 24.517], [3.201, 4.755, 20.553], [7.208, 6.579, 22.559], [1.794, 4.032, 16.689], [7.545, 10.136, 20.402], [4.678, 3.085, 22.748], [4.676, 10.088, 22.756], [9.929, 6.588, 22.751], [1.905, 1.335, 24.507], [9.602, 4.84, 24.568], [2.039, 10.195, 20.434], [8.857, 8.663, 20.322], [8.458, 6.585, 24.144], [5.793, 1.337, 23.046], [9.6, 1.331, 24.563], [8.456, 3.086, 24.149], [6.22, 10.154, 18.82], [1.952, 3.089, 22.555], [2.406, 2.873, 20.349], [2.116, 6.085, 16.703], [7.208, 3.086, 22.563], [10.287, 1.57, 16.546], [9.928, 3.089, 22.759], [0.878, 1.329, 20.863], [10.238, 4.921, 18.935], [9.922, 10.085, 22.746], [7.161, 8.335, 24.513], [4.657, 1.026, 19.181], [1.952, 10.082, 22.554], [1.957, 6.585, 22.554], [7.437, 2.902, 20.468], [4.799, 5.119, 19.241], [4.347, 1.34, 24.567], [3.413, 2.602, 16.934], [3.204, 6.584, 24.142], [0.834, 3.246, 19.107], [5.142, 8.382, 18.932], [2.083, 6.516, 20.495], [0.599, 5.165, 20.86], [4.952, 1.343, 17.146], [0.788, 9.953, 18.848], [0.543, 4.839, 23.04], [9.261, 4.003, 17.346], [1.909, 8.337, 24.511], [7.719, 2.2, 18.478], [1.204, 8.323, 20.872], [8.456, 10.084, 24.143], [7.158, 1.339, 24.522], [9.895, 8.576, 18.474], [6.122, 8.484, 20.814], [4.349, 4.831, 24.562], [0.542, 8.339, 23.036], [5.79, 8.336, 23.043], [6.167, 6.679, 18.603], [3.446, 1.242, 20.88], [6.092, 4.655, 20.804], [6.04, 1.364, 20.786], [8.683, 1.309, 20.652], [4.264, 3.145, 18.979], [4.947, 2.843, 11.152], [7.217, 0.38, 16.388], [6.047, 6.004, 16.161], [5.177, 8.57, 16.817], [7.755, 6.56, 20.364], [8.693, 10.149, 18.217], [3.652, 9.702, 19.306], [5.227, 6.939, 12.245], [10.194, 1.414, 18.691], [0.36, 6.006, 15.365], [1.137, 6.153, 12.828], [0.253, 3.159, 15.353], [2.793, 7.822, 15.945], [8.161, 6.484, 15.622], [6.536, 4.34, 17.782], [3.89, 7.013, 19.77], [2.548, 1.53, 18.494], [3.906, 5.58, 17.42], [7.118, 5.914, 11.651], [4.962, 7.518, 14.5], [4.432, 3.824, 15.503]]}, "structure_after_r2SCAN": {"cell_angstrom": [10.5, 10.5, 30.0], "elements": "O Si Si O O Si Si O O Si O O O O O O Si Si O O O O O Si O O O O O Si O O Si Si Si O O O O O Si O Si O O Si O Si O O O O O O Si Si Si O Si O Si O O O O O Si Si Si O O O O O Hf O O O O O Hf O Hf O Hf O O O O Hf O O O O O Hf O Hf Hf O Hf O O Hf Hf O O O O Hf O O Hf O O Hf Hf O Hf Hf O Hf Hf O O O Hf O O O O Hf O Hf O O Hf Hf O O O O O O Pm Pm Pm O Pm O O Pm Ce O Pm Ce O O O O O O O O O", "tags": "100010010110110111110011000011111010011100101100100110011100101100100111222212212121221211222221122221211212112212211212111111212112211222111111111111111111111111111", "positions_angstrom": [[3.227, 1.828, 10.348], [0.858, 0.258, 6.819], [0.683, 7.931, 6.471], [0.767, 7.976, 8.102], [7.926, 2.826, 15.631], [5.648, 7.048, 6.726], [1.409, 3.101, 6.884], [10.183, 3.286, 13.214], [6.904, 7.275, 5.674], [9.325, 9.49, 13.321], [8.317, 9.656, 12.023], [8.52, 2.298, 8.347], [0.992, 3.239, 10.963], [4.326, 10.275, 14.576], [2.857, 6.079, 8.191], [10.33, 8.37, 16.323], [4.412, 8.761, 15.227], [3.957, 3.972, 13.746], [9.198, 7.633, 10.926], [0.257, 10.013, 12.736], [10.346, 3.455, 6.626], [1.143, 9.414, 5.937], [9.77, 7.9, 13.723], [8.575, 9.095, 10.51], [4.306, 6.373, 6.07], [8.108, 4.556, 7.125], [7.948, 8.412, 7.758], [8.141, 2.042, 5.874], [2.431, 4.544, 13.7], [7.755, 2.581, 9.727], [7.03, 9.201, 9.818], [2.31, 8.207, 12.868], [1.733, 9.553, 12.21], [8.178, 8.204, 6.138], [3.413, 0.993, 13.935], [1.36, 10.481, 8.342], [1.685, 6.778, 5.944], [3.282, 4.283, 10.015], [4.185, 2.324, 13.241], [4.841, 4.733, 12.624], [8.206, 0.493, 6.427], [6.148, 6.028, 7.874], [7.993, 3.623, 17.014], [6.993, 0.261, 7.522], [4.309, 6.713, 10.258], [9.816, 7.267, 15.266], [1.627, 2.932, 8.471], [8.802, 3.104, 6.95], [9.824, 9.641, 9.643], [5.395, 8.51, 7.455], [6.852, 3.969, 9.376], [8.848, 2.892, 10.881], [1.725, 9.235, 10.585], [9.749, 0.4, 6.942], [2.838, 5.842, 6.597], [2.228, 2.987, 9.945], [8.631, 6.142, 10.885], [9.802, 5.206, 11.565], [6.639, 9.308, 8.191], [1.596, 1.596, 6.251], [10.077, 3.57, 11.638], [2.412, 4.269, 6.312], [2.626, 0.336, 12.701], [6.665, 1.601, 10.3], [9.667, 7.594, 5.948], [8.064, 9.692, 5.432], [3.013, 5.923, 9.782], [0.899, 9.18, 9.192], [7.376, 5.182, 8.442], [8.532, 5.873, 9.294], [8.594, 10.158, 14.57], [1.7, 6.253, 10.601], [5.054, 6.838, 22.452], [4.723, 8.587, 24.263], [3.575, 10.338, 23.837], [7.532, 5.088, 24.217], [2.662, 1.779, 15.154], [9.976, 8.591, 24.26], [7.575, 10.341, 22.257], [9.022, 4.649, 19.879], [0.911, 1.588, 22.73], [9.551, 6.885, 18.442], [6.168, 5.087, 22.738], [1.62, 6.626, 18.234], [3.578, 3.337, 23.834], [2.28, 5.093, 24.213], [3.533, 5.006, 20.247], [7.581, 6.832, 22.255], [2.065, 4.248, 16.486], [7.885, 10.365, 20.097], [5.051, 3.338, 22.444], [5.049, 10.34, 22.452], [10.302, 6.841, 22.447], [2.279, 1.588, 24.203], [9.976, 5.093, 24.263], [2.378, 10.454, 20.132], [9.157, 8.86, 20.088], [8.831, 6.838, 23.84], [6.166, 1.59, 22.742], [9.974, 1.584, 24.258], [8.829, 3.339, 23.845], [6.54, 10.4, 18.51], [2.326, 3.342, 22.251], [2.714, 3.131, 20.062], [2.392, 6.307, 16.435], [7.581, 3.338, 22.259], [10.548, 1.763, 16.341], [10.302, 3.342, 22.455], [1.207, 1.571, 20.582], [10.535, 5.178, 18.711], [10.295, 10.338, 22.442], [7.534, 8.588, 24.209], [4.988, 1.284, 18.912], [2.326, 10.335, 22.25], [2.33, 6.837, 22.25], [7.763, 3.167, 20.191], [5.103, 5.347, 18.934], [4.72, 1.592, 24.263], [3.665, 2.793, 16.667], [3.578, 6.837, 23.838], [1.113, 3.48, 18.845], [5.451, 8.629, 18.64], [2.421, 6.768, 20.195], [0.965, 5.387, 20.583], [5.237, 1.556, 16.864], [1.1, 10.193, 18.575], [0.916, 5.092, 22.736], [9.537, 4.236, 17.135], [2.282, 8.59, 24.207], [7.944, 2.472, 18.203], [1.533, 8.574, 20.565], [8.829, 10.337, 23.839], [7.532, 1.592, 24.218], [10.219, 8.792, 18.262], [6.456, 8.724, 20.5], [4.722, 5.084, 24.258], [0.915, 8.592, 22.732], [6.164, 8.589, 22.738], [6.496, 6.929, 18.304], [3.78, 1.514, 20.6], [6.42, 4.917, 20.485], [6.381, 1.61, 20.502], [9.011, 1.564, 20.347], [4.546, 3.384, 18.666], [5.012, 2.9, 11.004], [7.504, 0.673, 16.276], [6.268, 6.355, 15.969], [5.46, 8.765, 16.518], [7.993, 6.811, 20.042], [9.003, 10.373, 18.013], [3.993, 9.961, 19.032], [5.37, 6.927, 12.089], [10.51, 1.639, 18.468], [0.56, 6.138, 15.186], [1.168, 6.327, 12.709], [0.423, 3.425, 15.213], [3.033, 8.075, 15.742], [8.398, 6.601, 15.542], [6.773, 4.598, 17.413], [4.221, 7.266, 19.486], [2.822, 1.749, 18.267], [4.193, 5.863, 17.147], [7.271, 5.98, 11.67], [5.162, 7.685, 14.252], [4.595, 4.038, 15.226]]}, "notes_on_the_results": {"known_limit": "Where our DFT code holds a lanthanide's 4f shell in the core, it uses pslibrary's PAW files with an added f projector. That projector was set by agreement with VASP, so a repeat in VASP isn't wholly independent. "}, "run_times": ["melt and quench of 2 cells with the learned potential PET-MAD, 64 runs (165 atoms): 2,588 to 6,067 s each on 4 vCPUs (AMD EPYC, Intel Xeon).", "r²SCAN relaxation in our DFT code, 128 runs (165 atoms): 529 to 2,604 s each on 16 vCPUs (AMD EPYC, Intel Xeon).", "HSE06 single point in our DFT code, 4 runs (165 atoms): 817 to 1,322 s each on 16 vCPUs (AMD EPYC, Intel Xeon)."]}